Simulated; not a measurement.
{"formula": "CaCo2O4", "space_group": "Pnma", "property": "relaxed structure and formation energy", "method": {"name": "r²SCAN+U (U = 2.3 eV on Co)", "program": "dft", "known_error": "On oxides and halides with a U in our tests, it missed measured formation enthalpies by 0.03 eV per atom and volumes by 1% on average. Its competing phases and elements may have used any of our builds. Put on one zero, their energies agreed within 0.13 meV per atom in nine of ten, but about one magnetic run in fifty ended in another state."}, "notes": ["A learned potential took the relaxation's first steps, and DFT finished it. No distortion of lower symmetry was looked for, except any that an order of spins or orbitals brings, so the crystal may be unstable against one.", "The hull is built from a list of measured and predicted phases of these elements, in the same method. Most of those were relaxed by a learned potential and then loosely by DFT, which in a few left the potential's cell as it was.", "The energies of the metals with a U, and of O₂, F₂ and Cl₂, each have a shift that is fitted to measured formation enthalpies.", "A label such as Co1 counts that element's sites, in the structure's order.", "The formation energy is relative to fcc Ca, Co's fitted energy and O₂'s fitted energy.", "A real form can lie above another if it is made at high pressure or temperature. DFT can also misrank two forms, as r²SCAN puts rutile above anatase, and hcp Co above bcc.", "In a compound of low-spin Fe, Co or Ni without moments, the gap in r²SCAN+U can be too wide as well as too narrow."], "values": {"formation_energy_eV_per_atom": -1.841, "energy_above_hull_meV_per_atom": 39, "band_gap_eV": 2.16, "gap_is_direct": true, "least_direct_gap_eV": 2.16, "density_g_per_cm3": 5.64, "volume_Å3_per_atom": 9.34, "magnetic_order": "none", "dimensions_of_bonding": 3, "is_polar": false, "nearest_neighbours_Å": {"Co–O": 1.9, "Ca–O": 2.32}, "neighbours": {"Ca": "8 O at 2.32 to 2.42 Å", "Co1 and Co2": "6 O at 1.90 to 2.01 Å [CoO₆ octahedron, angles 82 to 99°]", "O1, O3 and O4": "3 Co at 1.90 to 1.96 Å and 2 Ca at 2.32 to 2.42 Å", "O2": "3 Co (2 at 1.96 and 1 at 2.01 Å) and 2 Ca at 2.39 Å"}, "shortest_distances_of_other_pairs_Å": {"Ca–Co": 2.81, "Co–Co": 2.88, "Ca–Ca": 2.9}, "lowest_mixture_of_other_formulas": [{"formula": "Ca2Co5O10", "space_group": "P-1", "share_of_atoms": 0.607, "formation_energy_eV_per_atom": -1.722, "structure_is_by_analogy": true}, {"formula": "Co3O4", "space_group": "Fd-3m", "share_of_atoms": 0.25, "formation_energy_eV_per_atom": -1.309, "structure_is_from": "the Materials Project"}, {"formula": "CaO", "space_group": "Fm-3m", "share_of_atoms": 0.143, "formation_energy_eV_per_atom": -3.293, "structure_is_from": "the Materials Project"}], "energy_above_that_mixture_meV_per_atom": 2}, "structure": {"cell": {"a": 8.787, "b": 2.898, "c": 10.268}, "sites": [["Ca", "4c", 0.2386, 0.25, 0.1638], ["Co", "4c", 0.0559, 0.25, 0.3884], ["Co", "4c", 0.0839, 0.25, 0.9024], ["O", "4c", 0.0809, 0.25, 0.5719], ["O", "4c", 0.3023, 0.25, 0.8454], ["O", "4c", 0.3861, 0.25, 0.5238], ["O", "4c", 0.4688, 0.25, 0.2878]], "relaxed_in": "r²SCAN+U (U = 2.3 eV on Co)", "before_relaxation": {"source": "a calculated one from the Materials Project", "space_group": "Pnma", "cell": {"a": 8.775, "b": 2.904, "c": 10.26}, "sites": [["Ca", "4c", 0.2387, 0.25, 0.1635], ["Co", "4c", 0.0565, 0.25, 0.3884], ["Co", "4c", 0.0843, 0.25, 0.9022], ["O", "4c", 0.0801, 0.25, 0.5719], ["O", "4c", 0.3022, 0.25, 0.8452], ["O", "4c", 0.3861, 0.25, 0.5231], ["O", "4c", 0.4684, 0.25, 0.2878]]}}, "notes_on_the_results": {"notes": ["Through its 8 O, Ca shares faces with 2 Ca and 2 Co, edges with 5 Co, and corners with 2 Ca and 8 Co. Through its 6 O, Co1 shares faces with 2 Ca, edges with 4 Co, and corners with 6 Ca and 4 Co (Co–O–Co 123 to 131°). Through its 6 O, Co2 shares edges with 5 Ca and 4 Co, and corners with 2 Ca and 4 Co (Co–O–Co 123 to 131°).", "The crystal lies 39 meV per atom above another structure of this formula, one from the Materials Project in space group Pmmn. That structure has a formation energy of −1.879 eV per atom and 10.7 Å³ per atom, and is listed with 28 atoms in its primitive cell. On its own mesh of k-points, that structure's gap is 2.8 eV in r²SCAN+U.", "The relaxed crystal is itself among the listed phases, one from the Materials Project, and the Materials Project or the COD lists a sample in its space group.", "This is the lowest state found from seven collinear starts. With the two compared states relaxed and with the full k-points, this state lies 342 meV per Co below parallel spins. Of the final runs with clear moments, the lowest is ferrimagnetic, with moments of up to 3.0 μB, and lies 231 meV per Co above the ground state.", "Occupations of the d shells' natural orbitals, out of 1 for each spin, with U = 2.3 eV on Co: Co1, 0.99 × 3, 0.33 × 2 in both spins; Co2, 1.00, 0.99 × 2, 0.34, 0.33 in both spins.", "A run that starts from free atoms' orbitals, with high parallel spins, ends instead in another insulating state with moments of 3.0 μB. That lies 244 meV per atom above the lowest state that a search of the orbitals finds, with both on a starting guess that a learned potential had relaxed and DFT hadn't.", "The band gap is direct, at Γ."]}, "run_times": {"relaxation_and_ground_state": ["The learned potential PET-OMat, first guess at the structure, which DFT may not use (28 atoms): 10 s on 4 vCPUs (AMD EPYC).", "r²SCAN+U single point, 4 runs (28 atoms): from 10 s (24 k-points, light settings) to 41 s (40 k-points, spin-polarised) on 4 vCPUs (AMD EPYC), summing to 1.8 min.", "r²SCAN+U single point, 9 runs (28 atoms): from 11 s (162 k-points) to 33 s (144 k-points, spin-polarised) on 16 vCPUs, summing to 3.2 min.", "r²SCAN+U search for the lowest filling of the orbitals, 2 runs (28 atoms, spin-polarised, light settings): 12 min (10 k-points) and 16 min (12 k-points) on 4 vCPUs (AMD EPYC).", "r²SCAN+U relaxation, 5 runs (28 atoms): from 19 s (162 k-points, 5 steps) to 32 s (32 k-points, spin-polarised, 7 steps) on 16 vCPUs (AMD EPYC), summing to 2.0 min.", "r²SCAN+U single point with band energies, 2 runs (28 atoms, 162 k-points): 14 s (bands at 4 k-points) and 17 s (bands at 78 k-points) on 16 vCPUs (AMD EPYC).", "Together these used 3.5 vCPU-hours."]}}